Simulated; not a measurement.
{"formula": "Ba3AsP", "space_group": "Cmmm", "property": "spin–orbit splittings at the band edges", "method": {"name": "r²SCAN with spin–orbit coupling", "program": "dft", "known_error": "In our tests on 11 semiconductors with no atom heavier than tellurium, r²SCAN's split-off energies were typically 5% under the measured ones (in Carrier and Wei, arXiv:cond-mat/0403409), while its gaps are usually too narrow, and its spin splittings have had only one test against measurement (Sakano et al., arXiv:1205.3005)."}, "notes": ["The bands, and so the gap, were made self-consistent with spin–orbit coupling, with no atom moved.", "The crystal has an inversion, which with time reversal keeps every level twofold, so no band's spins are split."], "caution": "The crystal's structure or ground state is in some doubt; see the notes after the results.", "structure": {"cell": {"a": 10.661, "b": 15.816, "c": 4.54}, "sites": [["Ba", "4i", 0, 0.3544, 0], ["Ba", "8q", 0.1842, 0.1148, 0.5], ["As", "2a", 0, 0, 0], ["As", "2c", 0.5, 0, 0.5], ["P", "4e", 0.25, 0.25, 0]], "relaxed_in": "r²SCAN+rVV10", "starting_structure": "a calculated one from the Alexandria database"}, "values": {"r²SCAN_gap_without_the_coupling_eV": 0.39, "r²SCAN_gap_with_the_coupling_eV": 0.36, "valence_top_at": "Γ", "conduction_bottom_at": "Γ", "valence_spin_splitting_meV": 0, "valence_spin_splitting_coefficient_α_eV_Å": 0, "conduction_spin_splitting_meV": 0, "conduction_spin_splitting_coefficient_α_eV_Å": 0}, "ground_state": {"method": "r²SCAN+rVV10", "program": "dft", "energy_above_hull_meV_per_atom": 113, "magnetic_order": "none"}, "notes_on_the_results": {"notes": ["Without the coupling, the valence edge at Γ has three levels within 237 meV. With it, the second pair of levels there lies 227 meV lower than the first, and the third 325 meV lower. The closest fit to one threefold level has a split-off energy of 140 meV. That doesn't count as a value, since the fit misses one of the levels by 21 meV.", "Without the coupling, the conduction edge isn't a threefold level that lies clear of the other bands, so it gets no split-off energy.", "The remaining notes are on the crystal's structure and ground state.", "In r²SCAN+rVV10, a gap as narrow as this crystal's is often half the real one, or less."]}, "run_times": {"this_property": ["r²SCAN single point, 2 runs (10 atoms): 9 s (32 k-points) and 15 s (96 k-points) on 4 vCPUs (Intel Xeon).", "r²SCAN single point with band energies (10 atoms, 72 k-points, bands at 85 k-points): 22 s on 16 vCPUs (Intel Xeon).", "r²SCAN single point with band energies (10 atoms, 72 k-points, bands at 4 k-points): 24 s on 4 vCPUs (Intel Xeon).", "r²SCAN+SOC single point with band energies (10 atoms, 40 k-points, with a search for the band edges over many further k-points): 13 s on 16 vCPUs (AMD EPYC).", "Together these used 13 vCPU-minutes."]}}